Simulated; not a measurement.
{"formula": "Co3Sb4O6F6", "space_group": "R3", "property": "electronic permittivity and Born charges", "method": {"name": "HSE06 perturbation theory, with the ions held, on the structure from r²SCAN+U (U = 2.3 eV on Co), in its magnetic order", "program": "dft", "known_error": "In our tests of HSE06 on 15 magnetic insulators, beside four in which it gave no value or didn't finish, the electronic permittivity was typically 6% from the measured one, and no crystal's mean error was much over 10%, except in two compounds of Eu, whose values were 20 and 51% too high."}, "notes": ["The indices and the reflectance, at normal incidence, hold well below the gap and above the vibrations, and the polarisability is by Clausius and Mossotti's relation. A single permittivity is a mean over directions, and the single index and the reflectance follow from the mean electronic permittivity. The principal indices are listed lowest first, and the birefringence is their spread.", "Tensors have x along a and y in the plane of a and b, and a Born tensor is that of the atom at its site's listed position, with a row for each direction of the field. An element's sites are numbered in the structure's order.", "The structure's stability wasn't tested in HSE06.", "The values leave out spin–orbit coupling.", "The remaining notes are on the crystal's structure and ground state.", "In our tests on oxides, the gap in r²SCAN with a U missed measured ones by 0.5 eV on average, and was about as often too wide as too narrow.", "r²SCAN+U can choose the wrong magnetic order, or give one to a crystal that really has none.", "With a U, an order of the d orbitals can distort a crystal far more than it really does."], "values": {"electronic_permittivity": 3.41, "refractive_index": 1.85, "principal_refractive_indices": [1.847, 1.847, 1.848], "birefringence": 0.001, "reflectance_below_the_gap": 0.089, "electronic_polarisability_Å3_per_formula_unit": 29.1, "electronic_permittivity_tensor": [[3.41, 0, 0], [0, 3.41, 0], [0, 0, 3.41]], "born_charges_e": [{"site": "Co", "mean": 2.4, "tensor": [[2.43, 0.12, -0.24], [0.21, 2.36, -0.15], [-0.21, -0.18, 2.4]]}, {"site": "Sb1", "mean": 3.25, "tensor": [[3.45, 0.05, 0], [-0.05, 3.45, 0], [0, 0, 2.86]]}, {"site": "Sb2", "mean": 3.31, "tensor": [[3.44, -0.06, 0.18], [-0.07, 3.05, 0.16], [0.15, 0.15, 3.45]]}, {"site": "O1", "mean": -1.96, "tensor": [[-0.92, 0.06, -0.1], [0.08, -2.24, 0.67], [-0.03, 0.65, -2.71]]}, {"site": "O2", "mean": -1.95, "tensor": [[-2.08, 0.9, 0.39], [0.81, -2.61, 0.21], [0.39, 0.19, -1.17]]}, {"site": "F1", "mean": -1.48, "tensor": [[-1.41, -0.23, 0.18], [-0.07, -1.44, 0.31], [0.18, 0.1, -1.59]]}, {"site": "F2", "mean": -1.4, "tensor": [[-1.17, 0.19, -0.06], [0.05, -1.72, -0.22], [0.15, -0.3, -1.33]]}]}, "structure": {"cell": {"a": 11.527, "c": 7.123}, "sites": [["Co", "9b", 0.0004, 0.5031, 0], ["Sb", "3a", 0, 0, 0.3226], ["Sb", "9b", 0.0954, 0.2143, 0.8965], ["O", "9b", 0.0667, 0.1656, 0.1686], ["O", "9b", 0.1666, 0.0928, 0.8364], ["F", "9b", 0.0161, 0.2552, 0.533], ["F", "9b", 0.0934, 0.6853, 0.1306]], "relaxed_in": "r²SCAN+U (U = 2.3 eV on Co)", "starting_structure": "a measured one from the Crystallography Open Database"}, "ground_state": {"method": "r²SCAN+U", "program": "dft", "energy_above_hull_meV_per_atom": 0, "magnetic_order": "antiferromagnetic"}, "notes_on_the_results": {"notes": ["The remaining notes are on the crystal's structure and ground state.", "The crystal's relaxation began in space group I-43m with 19 atoms in the primitive cell, and didn't keep that symmetry."]}, "run_times": {"this_property": ["HSE06 single point (38 atoms, 3×3×3 k-mesh, spin-polarised): 20 min on 16 vCPUs (AMD EPYC).", "HSE06 DFPT permittivity and Born charges with their ground state (38 atoms, 3×3×3 k-mesh, spin-polarised): 6.0 h on 32 vCPUs (AMD EPYC).", "Together these used 196 vCPU-hours."]}}